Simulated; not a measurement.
{"series": "Binding of L, with a charge of −1, to give Fe(III) with 4 × L, at a net charge of −1", "what_changes": "the ligand L", "about": "These values are gathered from the members' own records, and the series may have further members that aren't given here. A pair of members is compared in the methods that have both. The methods disagree on it if two put it in opposite orders, each by more than any stated margin, and it's otherwise too close to tell if one is within that margin. Signs are counted likewise. A percentage is null where the mean size is within the margin. Agreement between methods doesn't show that they're right.", "quantities": [{"quantity": "log₁₀ K of binding, with 12 outer waters", "methods_and_checks": ["Single points in def2-TZVPD and SMD water, with any CCSD(T) in a local approximation (DLPNO) and near its basis limit, on B3LYP-D4's structures and vibrations of the lowest forms that a learned potential proposed, at 25 °C. Any CCSD(T) has ωB97M-V's outer waters. All methods share their arrangements, which scatter by about 6 kJ/mol a solute, so small differences between members may be chance. Against 553 binding constants that were measured, or follow from measured constants, ωB97M-V's values with 12 outer waters were 2.5 powers of ten off on average (50% of their mean size), with a mean error of +1.8. The other methods' average misses were: PBE0-D3(BJ) 3.3, r²SCAN-D4 2.9, CCSD(T) 2.5 (on 131). Between like-charged cases that differ only in the ion or the ligand, the 2741 changes were off by 67% of their measured mean size, and 92% of the 1754 of a power of ten or more had the right sign. Within one oxidation state, the 2708 changes were off by 67% of their measured mean size, and 92% of the 1736 of a power of ten or more had the right sign. The check of ωB97M-V, whose marks were 2 powers of ten, 50% and 85%, was missed."], "members": [{"member": "chloride, as Cl⁻", "note": "[FeCl₃(H₂O)₃] + Cl⁻ ⇌ [FeCl₄]⁻ + 3 H₂O.", "ωB97M-V": -7.4, "PBE0-D3(BJ)": -3.3, "r²SCAN-D4": -4.8}, {"member": "cyanide, as CN⁻", "note": "[Fe(CN)₃(H₂O)₃] + CN⁻ ⇌ [Fe(CN)₄(H₂O)₂]⁻ + H₂O.", "ωB97M-V": 7.7, "PBE0-D3(BJ)": 9.4, "r²SCAN-D4": 9.8}, {"member": "fluoride, as F⁻", "note": "[FeF₃(H₂O)₃] + F⁻ ⇌ [FeF₄(H₂O)₂]⁻ + H₂O.", "ωB97M-V": 2.2, "PBE0-D3(BJ)": 1.5, "r²SCAN-D4": 1.8}], "agreement": {"margin": 0.5, "all methods": {"on_each_member's_sign": {"agree": 3, "disagree": 0}, "on_each_pair's_order": {"agree": 3, "disagree": 0}}, "PBE0-D3(BJ) against ωB97M-V": {"on_each_member's_sign": {"agree": 3, "disagree": 0}, "on_each_pair's_order": {"agree": 3, "disagree": 0}, "mean_difference": 1.7, "mean_absolute_difference_as_percent_of_the_mean_size": 37.6, "mean_absolute_difference_in_changes_between_members_as_percent_of_their_mean_size": 31.8}, "r²SCAN-D4 against ωB97M-V": {"on_each_member's_sign": {"agree": 3, "disagree": 0}, "on_each_pair's_order": {"agree": 3, "disagree": 0}, "mean_difference": 1.43, "mean_absolute_difference_as_percent_of_the_mean_size": 29.5, "mean_absolute_difference_in_changes_between_members_as_percent_of_their_mean_size": 19.9}}}, {"quantity": "log₁₀ K of binding, with no outer waters", "methods_and_checks": ["Single points in def2-TZVPD and SMD water, with any CCSD(T) in a local approximation (DLPNO) and near its basis limit, on B3LYP-D4's structures and vibrations of the lowest forms that a learned potential proposed, at 25 °C. Each species' form was chosen by ωB97M-V, allowing for outer waters, and so needn't be its lowest without them, or in another method. Against 553 binding constants that were measured, or follow from measured constants, ωB97M-V's values with no outer waters were 9.3 powers of ten off on average (185% of their mean size), with a mean error of +9.3. The other methods' average misses were: PBE0-D3(BJ) 10.0, r²SCAN-D4 10.1, LC-ωPBE-D3(BJ) 10.4, CCSD(T) 9.1 (on 188). Between like-charged cases that differ only in the ion or the ligand, the 2741 changes were off by 121% of their measured mean size, and 93% of the 1754 of a power of ten or more had the right sign. Within one oxidation state, the 2708 changes were off by 120% of their measured mean size, and 93% of the 1736 of a power of ten or more had the right sign. The check of ωB97M-V, whose marks were 2 powers of ten, 50% and 85%, was missed."], "members": [{"member": "chloride, as Cl⁻", "note": "[FeCl₃(H₂O)₃] + Cl⁻ ⇌ [FeCl₄]⁻ + 3 H₂O.", "ωB97M-V": 11.0, "PBE0-D3(BJ)": 13.8, "r²SCAN-D4": 13.1, "LC-ωPBE-D3(BJ)": 14.2}, {"member": "cyanide, as CN⁻", "note": "[Fe(CN)₃(H₂O)₃] + CN⁻ ⇌ [Fe(CN)₄(H₂O)₂]⁻ + H₂O.", "ωB97M-V": 13.9, "PBE0-D3(BJ)": 16.1, "r²SCAN-D4": 15.8, "LC-ωPBE-D3(BJ)": 16.6}, {"member": "fluoride, as F⁻", "note": "[FeF₃(H₂O)₃] + F⁻ ⇌ [FeF₄(H₂O)₂]⁻ + H₂O.", "ωB97M-V": 15.8, "PBE0-D3(BJ)": 15.6, "r²SCAN-D4": 16.5, "LC-ωPBE-D3(BJ)": 15.0}], "agreement": {"margin": 0.5, "all methods": {"on_each_member's_sign": {"agree": 3, "disagree": 0}, "on_each_pair's_order": {"agree": 2, "disagree": 1}}, "PBE0-D3(BJ) against ωB97M-V": {"on_each_member's_sign": {"agree": 3, "disagree": 0}, "on_each_pair's_order": {"agree": 2, "disagree": 0, "too_close_to_tell": 1}, "mean_difference": 1.6, "mean_absolute_difference_as_percent_of_the_mean_size": 12.8, "mean_absolute_difference_in_changes_between_members_as_percent_of_their_mean_size": 62.5}, "r²SCAN-D4 against ωB97M-V": {"on_each_member's_sign": {"agree": 3, "disagree": 0}, "on_each_pair's_order": {"agree": 3, "disagree": 0}, "mean_difference": 1.57, "mean_absolute_difference_as_percent_of_the_mean_size": 11.5, "mean_absolute_difference_in_changes_between_members_as_percent_of_their_mean_size": 29.2}, "LC-ωPBE-D3(BJ) against ωB97M-V": {"on_each_member's_sign": {"agree": 3, "disagree": 0}, "on_each_pair's_order": {"agree": 2, "disagree": 1}, "mean_difference": 1.7, "mean_absolute_difference_as_percent_of_the_mean_size": 16.5, "mean_absolute_difference_in_changes_between_members_as_percent_of_their_mean_size": 83.3}}}, {"quantity": "the product's shortest bond from the centre to that ligand, in Å", "methods_and_checks": ["B3LYP-D4 in C-PCM water, with no outer waters. Each species' form was chosen by ωB97M-V, allowing for outer waters, and so needn't be its lowest without them, or in another method."], "members": [{"member": "chloride, as Cl⁻", "note": "In [FeCl₄]⁻.", "B3LYP-D4": 2.231}, {"member": "cyanide, as CN⁻", "note": "In [Fe(CN)₄(H₂O)₂]⁻.", "B3LYP-D4": 1.914}, {"member": "fluoride, as F⁻", "note": "In [FeF₄(H₂O)₂]⁻.", "B3LYP-D4": 1.892}]}]}